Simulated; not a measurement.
{"formula": "Ca6InO8", "space_group": "Fm-3m", "property": "Raman spectrum", "method": {"name": "harmonic modes at Γ, from force constants by displacements in r²SCAN", "program": "The DFT code, with our own scripts for the modes and their symmetries", "known_error": "In our tests on 8 metals, half of 23 measured Raman lines were met within 2.1%, but three were 13 to 15% off."}, "notes": ["Only a few kinds of bond are examined in naming a mode's motion, so it may also stretch others.", "The lines' areas aren't calculated.", "Scattering by magnons is left out.", "The k-points can move a metal's low modes far: in our tests a denser mesh raised one by half in one metal, and made a large imaginary one real in another.", "The remaining notes are on the crystal's structure and ground state.", "r²SCAN can give a metal moments that are too large, or that the real one lacks, and can choose the wrong order."], "caution": "Some of these results are doubtful; see the notes after them.", "structure": {"cell": {"a": 9.539}, "sites": [["Ca", "24d", 0, 0.25, 0.25], ["In", "4a", 0, 0, 0], ["O", "8c", 0.25, 0.25, 0.25], ["O", "24e", 0.2278, 0, 0]], "relaxed_in": "r²SCAN", "starting_structure": "a calculated one from the Alexandria database"}, "values": {"lines_allowed_by_symmetry": 4, "strongest_line_cm-1": null, "strongest_line_percent_of_area": null, "strongest_line_efficiency_1e-9_per_cm_per_sr": null, "total_efficiency_1e-9_per_cm_per_sr": null, "lines": [{"frequency_cm-1": 316, "symmetry": "Eg", "kinetic_energy_and_motion": "O 100%; stretches In–O antisymmetrically"}, {"frequency_cm-1": 325, "symmetry": "T2g", "kinetic_energy_and_motion": "O 100%"}, {"frequency_cm-1": 477, "symmetry": "T2g", "kinetic_energy_and_motion": "O 100%; bends InO₆ groups"}, {"frequency_cm-1": 484, "symmetry": "A1g", "kinetic_energy_and_motion": "O 100%; stretches In–O symmetrically"}], "optical_modes_by_where_symmetry_allows_them": {"Raman": "A1g + Eg + 2T2g", "infrared": "6T1u", "neither Raman nor infrared": "A2u + Eu + T1g + 3T2u"}}, "ground_state": {"method": "r²SCAN", "program": "dft", "energy_above_hull_meV_per_atom": 80, "magnetic_order": "ferromagnetic", "kind_of_order_is_decided_in_this_method": false}, "notes_on_the_results": {"notes": ["In r²SCAN the crystal has no gap, so any laser would be in resonance.", "A separate calculation of its harmonic spectrum, by frozen waves, found no imaginary mode at its own wavevectors.", "The remaining notes are on the crystal's structure and ground state.", "The magnetic order is undecided, since the lowest states are too close to rank with confidence.", "The ground state's Fermi level lies about 0.2 eV below a gap of about 3.8 eV, with 1 hole between them for every 15 atoms. The crystal's carriers and moments are those of holes in its anions' p bands. A functional without exact exchange spreads such holes too far, and so can a hybrid on the same symmetric structure. A real crystal would probably trap them, on single anions or in bonds between two, and not be a magnetic metal."]}, "run_times": {"this_property": ["r²SCAN finite-difference Γ-point phonons with their ground state (15 atoms, 432 k-points, spin-polarised): 3.3 min on 16 vCPUs (AMD EPYC)."]}}